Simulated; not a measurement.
{"formula": "MnNbF6", "space_group": "P-1", "property": "electronic permittivity and Born charges", "method": {"name": "HSE06 perturbation theory, with the ions held, on the structure from r²SCAN+U (U = 1.7 eV on Mn), in its magnetic order", "program": "dft", "known_error": "In our tests of HSE06 on 15 magnetic insulators, beside four in which it gave no value or didn't finish, the electronic permittivity was typically 6% from the measured one, and no crystal's mean error was much over 10%, except in two compounds of Eu, whose values were 20 and 51% too high, but no tested crystal had a moment on a 4d or 5d metal."}, "notes": ["The indices and the reflectance, at normal incidence, hold well below the gap and above the vibrations, and the polarisability is by Clausius and Mossotti's relation. A single permittivity is a mean over directions, and the single index and the reflectance follow from the mean electronic permittivity. The principal indices are listed lowest first, and the birefringence is their spread.", "Tensors have x along a and y in the plane of a and b, and a Born tensor is that of the atom at its site's listed position, with a row for each direction of the field. An element's sites are numbered in the structure's order.", "The structure's stability wasn't tested in HSE06.", "The remaining notes are on the crystal's structure and ground state.", "r²SCAN+U can choose the wrong magnetic order, or give one to a crystal that really has none."], "caution": "Some of these results are doubtful; see the notes after them.", "values": {"electronic_permittivity": 2.28, "refractive_index": 1.51, "principal_refractive_indices": [1.499, 1.507, 1.523], "birefringence": 0.024, "reflectance_below_the_gap": 0.041, "electronic_polarisability_Å3_per_formula_unit": 8.47, "electronic_permittivity_tensor": [[2.25, -0.01, -0.01], [-0.01, 2.27, 0], [-0.01, 0, 2.32]], "born_charges_e": [{"site": "Mn", "mean": 2.6, "tensor": [[2.52, 0.26, 0.02], [-0.34, 2.53, 0], [0, 0.04, 2.74]]}, {"site": "Nb", "mean": 4.58, "tensor": [[4.43, -0.3, -0.27], [0.27, 4.61, -0.03], [-0.26, -0.07, 4.72]]}, {"site": "F1", "mean": -1.21, "tensor": [[-1.59, -0.35, 0.82], [-0.36, -0.82, 0.32], [0.77, 0.31, -1.21]]}, {"site": "F2", "mean": -1.19, "tensor": [[-1.22, 0.54, -0.6], [0.51, -1.09, 0.52], [-0.58, 0.53, -1.25]]}, {"site": "F3", "mean": -1.2, "tensor": [[-0.66, -0.16, -0.09], [-0.12, -1.66, -0.83], [-0.06, -0.82, -1.28]]}]}, "structure": {"cell": {"a": 5.231, "b": 5.313, "c": 5.599, "alpha": 64.14, "beta": 64.56, "gamma": 62.1}, "sites": [["Mn", "1a", 0, 0, 0], ["Nb", "1h", 0.5, 0.5, 0.5], ["F", "2i", 0.1546, 0.3672, 0.7414], ["F", "2i", 0.2592, 0.8629, 0.2631], ["F", "2i", 0.3635, 0.7398, 0.7521]], "relaxed_in": "r²SCAN+U (U = 1.7 eV on Mn)", "starting_structure": "a measured one from the Crystallography Open Database"}, "ground_state": {"method": "r²SCAN+U", "program": "dft", "energy_above_hull_meV_per_atom": 0, "magnetic_order": "antiferromagnetic", "kind_of_order_is_decided_in_this_method": false}, "notes_on_the_results": {"notes": ["Where the gap without exact exchange is narrow or closed, as it is here, HSE06's electronic permittivity can be far off.", "The remaining notes are on the crystal's structure and ground state.", "The crystal's relaxation began in space group R-3 with 8 atoms in the primitive cell, and didn't keep that symmetry.", "The magnetic order is undecided, since the lowest states are too close to rank with confidence.", "The gap depends on the order: in r²SCAN+U and on the same k-points, another state, with a net moment of 4.0 μB per formula unit, has a gap that is 0.12 eV narrower.", "The crystal has moments on Nb, which has no U, and in our tests on such compounds the gap in r²SCAN+U was typically a third of HSE06's."]}, "run_times": {"this_property": ["HSE06 single point (16 atoms, 36 k-points, spin-polarised): 37 s on 16 vCPUs (AMD EPYC).", "HSE06 DFPT permittivity and Born charges with their ground state (16 atoms, 36 k-points, spin-polarised): 36 min on 32 vCPUs (AMD EPYC).", "Together these used 19 vCPU-hours."]}}